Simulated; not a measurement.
{"series": "F in place of Te at the dislocations of ZnTe", "what_changes": "the dislocation", "about": "These values are gathered from the members' own records, and the series may have further members that aren't given here. A pair of members is compared in the methods that have both. The methods disagree on it if two put it in opposite orders, each by more than any stated margin, and it's otherwise too close to tell if one is within that margin. Signs are counted likewise. A percentage is null where the mean size is within the margin. Agreement between methods doesn't show that they're right.", "quantities": [{"quantity": "the binding energy at the best place found, with the Fermi level at mid-gap unless a note says otherwise, in eV (positive for attraction)", "methods_and_checks": ["Plane-wave PAW DFT, on periodic arrays of dislocations 1 to 4 nm apart. r²SCAN relaxed the structures, and the other methods are single points. This kind of calculation missed its small check against measurements. In Si, r²SCAN binds neutral O 44% and neutral B 90% more strongly than measured, and neutral Au 53% more weakly, though measurements average over sites. A weaker check of sites, mostly against images of nitride alloys, passed with 9 of 10: in eight cases in GaN, AlN and diamond (four from one experiment) r²SCAN puts the solute on the observed side of the core, as its size alone would, and in GaN it picks the dislocation that gathers more Al, but not the one that gathers more Mg. Binding energies in other hosts, and the charge levels, are unchecked."], "members": [{"member": "30° Shockley partial (Te core)", "note": "Its charge is +1 at the core and +1 in the perfect crystal. Its record lists doubts.", "r²SCAN": 1.55, "HSE06": 1.58, "dielectric-dependent r²SCAN hybrid": 1.61}, {"member": "30° Shockley partial (Zn core)", "note": "Its charge is −1 at the core and +1 in the perfect crystal. Its record lists doubts."}, {"member": "perfect screw dislocation (glide set)", "note": "Its charge is +1 at the core and +1 in the perfect crystal.", "r²SCAN": 1.19, "HSE06": 1.17, "dielectric-dependent r²SCAN hybrid": 1.21}]}]}